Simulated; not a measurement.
{"step": "Rh(EtCp)(chd)* → Rh(cyclo[C(CHCH3)CHCHCHCH])(chd)* + H*", "covered_by": "H*, 16 in the cell, or 10.2 a nm²", "abbreviations": {"EtCp": "ethylcyclopentadienyl, C7H9", "chd": "1,3-cyclohexadiene, C6H8"}, "face": "Rh(111)", "about": "Part of a network of reactions for the thermal atomic layer deposition of Rh on itself. The slab was cut from the crystal at rev-vdW-DF2's lattice (a = 3.811 Å), and is 6.6 Å thick, with its lowest 50% of atoms held. In rev-vdW-DF2's tests of this slab with Cl, CO and an adatom, a finer k-mesh than the energies' moved an energy of adsorption by up to 0.01 eV (0.6%), a wider cell (where the site was the same) by 0.04 eV (2.1%), and more held layers by 0.06 eV (3.0%), where the percentages are of those energies' mean size. The clean slab has no moment in rev-vdW-DF2, but r²SCAN+rVV10 has a magnetic state that is 3 meV an atom lower, which isn't used.", "method": "Plane-wave PAW DFT in our DFT code. rev-vdW-DF2 made the structures and vibrations, from starts that learned potentials proposed, and r²SCAN+rVV10, optB88-vdW and RPBE are single points on those structures. optB88-vdW is close kin to rev-vdW-DF2, so their agreement shows little. RPBE has no dispersion, so it binds large fragments too weakly, to the slab and to each other. A star marks what is adsorbed. Energies are electronic, with no zero-point energy unless they say so. PET-MAD ran with D3 dispersion. The slab is Rh100, with its lowest 50 atoms held, in a cell of 1.57 nm² by 27.5 Å, with a dipole correction. Its k-mesh is 2×2 shifted for structures and 3×3 for energies, which are extrapolated from a Gaussian smearing of 0.2 eV. Each energy had a search for lower electronic states. rev-vdW-DF2's also tested for a magnet, and the other methods have spin only where it found one. In a bond or a structure the slab's atoms are marked (s) and the layer's (l), and z is from the slab's highest atom under the layer alone. Atoms count as bonded within 1.22 times the sum of their covalent radii plus 0.1 Å, and hollows of different stacking aren't told apart. Wavenumbers are with the slab held still, so by the reduced mass the stretch of a bond to one of its atoms is too low, by up to about half where that atom is much the lighter. The layer is held still too, so the stretch of a heavy atom's bond to one of its light atoms can be several times too low. The layer's copies are spectators, and whatever the equation names is added to them. Every structure has that same count, which stay whole on the slab but are arranged anew, and its energy is taken against the layer alone, as its own search arranged it, which needn't be the lowest way. What is added can squeeze the spectators into the rest of a small cell, which can cost more than on a wide face at this coverage. Only a metal atom that is added, bare or in a complex, may bond to spectators, and not if one of its ligands is their like. Any other bond to one counts as another species, and so as another step. Whether such a layer would form, or last at a process's temperature, isn't tested here. Each reactant and product is at its lowest found, in a cell of its own with the whole layer. But Rh(EtCp)(chd)* was sought by landing the free molecule, so a lower form may lie behind a barrier. A path may pass through such a form, and the values still count from the given one.", "the_layer_alone_in_rev-vdW-DF2": {"copies_by_their_bonds": {"H to 3 Rh": 16}}, "search": "The learned potential PET-MAD began 18 scans and 40 guesses with the bonds half made, tried tops in 64 further arrangements of the spectators, and refined the lowest. DFT tried 3 of its lowest paths, and a lower one may exist. Moves between sites, of the spectators too, are taken to be faster than the step.", "known_errors": ["Against 15 barriers of small molecules on Ru, Rh, Ir and NiAl, derived from measurements (three are those of functionals that match molecular beams, one of them RPBE), the mean absolute error was 0.41 eV (46% of the mean size) in rev-vdW-DF2, 0.50 (55%) in r²SCAN+rVV10, 0.35 (39%) in optB88-vdW and 0.16 (18%) in RPBE. On average rev-vdW-DF2 put the 7 from the gas 0.56 eV (77%) too low, the 5 splittings on the surface 0.29 eV (31%) too low and the 3 recombinations 0.28 eV (22%) too high. In rev-vdW-DF2, 29 differences between them of over 0.2 eV (0.87 on average) were 58% off, and 86% had the right sign. So rev-vdW-DF2 missed our pass mark (0.2 eV and 25%, with differences under 50% off and 85% right in sign). RPBE met it. Trends between faces are barely tested. No measured case had a halogen, a precursor or a large ligand, or was on Mo or a silicide.", "In all 26 whole reactions that were checked against tabulated enthalpies (of metal halides, carbonyls and RuO₄), all four methods put the way from the gaseous precursor to the film too far uphill, by a mean 1.6 to 1.9 eV a molecule (47% to 57% of the mean size). Their spread doesn't show this error, and how it's shared among the steps is unknown.", "That check is of clean faces. Among spectators only two values were checked, water's binding among O on Ru and CO's barrier to burning among O on Rh (with 0.44 of a layer, against the measured 0.5), and the mean absolute error was 0.18 eV (20% of the mean size) in rev-vdW-DF2, 0.33 (37%) in r²SCAN+rVV10, 0.18 (21%) in optB88-vdW and 0.27 (30%) in RPBE. These are too few for a pass.", "A lower arrangement may exist. A fragment that is no step's reactant has seldom had such a start.", "Of 161 random states and tops on covered faces, a search twice as long from another seed found one lower by over 0.1 eV for 29 (18%), by 1.12 eV at most, and only a higher one for 25. It found one for 1 of the 2 that had none.", "In 14 random cases with no spin in the narrower cells, VASP's r²SCAN+rVV10 gave the saddles' heights over their two ends within 0.008 eV of this program's on average (1.0% of their mean size), and 0.04 eV at worst."], "outcome": "The top is a saddle that was converged on DFT's forces, with a negative curvature along its mode. DFT relaxations from its two sides gave the structures before and after it. Those could stop at 0.05 eV/Å, so either may be a shelf and no true minimum.", "top_above_the_reactants_eV": {"covered": {"rev-vdW-DF2": 0.35, "optB88-vdW": 0.5}, "clean": {"rev-vdW-DF2": 0.36, "r²SCAN+rVV10": 0.32, "optB88-vdW": 0.45, "RPBE": 0.55}}, "top_above_the_free_molecule_eV": {"covered": {"rev-vdW-DF2": -0.93, "r²SCAN+rVV10": -1.43, "optB88-vdW": -0.87, "RPBE": 1.36, "range": "2.79 eV, 243% of their mean size (0.56 eV without RPBE)", "signs": "differ, but only by RPBE's"}, "clean": {"rev-vdW-DF2": -1.14, "r²SCAN+rVV10": -1.59, "optB88-vdW": -1.07, "RPBE": 1.1}}, "rise_of_the_top_from_the_clean_face_eV": {"r²SCAN+rVV10": 0.16, "optB88-vdW": 0.19, "RPBE": 0.27, "signs": "agree"}, "rates": {"about": "By transition-state theory, at kT/h over the highest in free energy of the top and the two sides, with no tunnelling, diffusion or count of equivalent paths. Where two fragments meet, a constant is per site, and is to be multiplied by both coverages. The adsorbate's atoms vibrate harmonically on a rigid slab, with imaginary modes and those under 50 cm⁻¹ raised to that, which understates the entropy of what is loosely bound. They leave out the layer's own vibrations and the entropy of its arrangements. The products apart have no energy here, so no rise to them is counted.", "°C": [200, 300, 400], "forward": {"rev-vdW-DF2_zero_point_change_to_the_top_eV": -0.17, "rev-vdW-DF2_prefactor_over_the_top_at_300_°C_per_s": "2.5e+12", "log10_rate_constant_per_s": {"rev-vdW-DF2": [10.4, 10.8, 11.1], "r²SCAN+rVV10": [11.9, 12.0, 12.1], "optB88-vdW": [8.8, 9.5, 10.0], "RPBE": [4.6, 6.1, 7.1], "range": [7.3, 5.9, 5.0], "range_without_RPBE": [3.1, 2.5, 2.1]}}, "from_the_gas": {"about": "Of an ideal gas that is trapped at every collision, and then either leaves or takes this step, on 15 sites a nm². It assumes a free way to where the path begins, which may be a ready hole in the layer, so the real chance may be orders of magnitude lower.", "collisions_per_site_and_s_at_10_Pa": [4900.0, 4400.0, 4100.0], "log10_chance_per_collision_if_the_way_in_is_free": {"rev-vdW-DF2": [0.0, 0.0, 0.0], "r²SCAN+rVV10": [0.0, 0.0, 0.0], "optB88-vdW": [0.0, 0.0, 0.0], "RPBE": [-18.2, -15.8, -14.1], "range": [18.2, 15.8, 14.1], "range_without_RPBE": [0.0, 0.0, 0.0]}}}, "in_rev-vdW-DF2": {"apart": {"Rh(EtCp)(chd)*": "C to 1 Rh (×2)", "H*": "H to 3 Rh"}, "along_the_path": {"before": {"eV_against_the_top_on_the_structures_mesh": -0.4, "parting_C6–H8_Å": 1.13, "bonded": "C to 1 Rh (×3)"}, "top": {"eV_against_the_top_on_the_structures_mesh": 0.0, "parting_C6–H8_Å": 1.44, "bonded": "C to 1 Rh (×4); H to 1 Rh"}, "after": {"eV_against_the_top_on_the_structures_mesh": -0.66, "parting_C6–H8_Å": 2.44, "bonded": "C to 1 Rh (×5); H to 3 Rh"}}, "at_the_top": {"bonds_to_the_slab_Å": {"C6–Rh(s)": [2.34], "H8–Rh(s)": [1.66], "C10–Rh(s)": [2.23], "C12–Rh(s)": [2.37], "C16–Rh(s)": [2.3]}, "own_bonds_Å": {"C2–C6": 1.52, "Rh1–C9": 2.29, "C6–C9": 1.48, "Rh1–C10": 2.4, "C9–C10": 1.47, "Rh1–C12": 2.34, "C10–C12": 1.47, "Rh1–C14": 2.19, "C12–C14": 1.45, "Rh1–C16": 2.3, "C9–C16": 1.46, "C14–C16": 1.46, "Rh1–C18": 2.12, "Rh1–C20": 2.11, "C18–C20": 1.44, "Rh1–C22": 2.15, "C20–C22": 1.43, "C22–C24": 1.51, "C24–C27": 1.54, "Rh1–C30": 2.17, "C18–C30": 1.42, "C27–C30": 1.51}, "bader_charge_e": 0.2, "bader_charges_e": {"Rh1": 0.45, "C2": 0.03, "C6": -0.06, "C9": -0.09, "C10": -0.14, "C12": -0.13, "C14": -0.13, "C16": -0.16, "C18": -0.09, "C20": -0.08, "C22": -0.06, "C24": 0.06, "C27": 0.06, "C30": -0.08}, "work_function_eV": {"the_layer_alone": 5.46, "with_it": 3.83}, "wavenumbers_cm-1": "850i 31 38 51 60 70 83 87 119 129 162 184 211 232 235 266 283 318 346 367 411 425 439 465 508 513 539 560 589 613 718 746 756 776 793 809 823 837 842 856 871 891 919 943 955 971 978 995 1002 1011 1017 1037 1053 1101 1108 1130 1147 1167 1192 1222 1245 1252 1287 1300 1304 1323 1328 1353 1382 1392 1408 1416 1421 1427 1447 1451 1765 2899 2912 2919 2927 2958 2977 2980 3013 3040 3045 3076 3080 3092 3109 3114 3131", "to_the_nearest_spectators_Å": ["H15–H(l) 2.47", "H8–H(l) 2.52", "H13–H(l) 2.57"], "structure_Å": "Rh1 0.00 0.00 4.19; C2 0.89 -3.47 3.03; H3 1.86 -3.25 2.55; H4 0.96 -3.20 4.10; H5 0.74 -4.56 2.96; C6 -0.25 -2.72 2.38; H7 -1.21 -2.94 2.88; H8 -0.81 -3.59 1.37; C9 -0.12 -1.26 2.28; C10 -1.22 -0.30 2.15; H11 -2.25 -0.53 2.45; C12 -0.65 1.05 2.20; H13 -1.22 1.95 2.44; C14 0.78 0.91 2.35; H15 1.50 1.72 2.48; C16 1.13 -0.50 2.25; H17 2.12 -0.90 2.47; C18 -0.96 -0.21 6.06; H19 -2.05 -0.26 6.10; C20 -0.29 1.06 5.99; H21 -0.84 2.00 5.98; C22 1.12 0.98 5.74; H23 1.62 1.91 5.46; C24 1.99 -0.07 6.39; H25 2.90 -0.19 5.79; H26 2.33 0.30 7.38; C27 1.24 -1.41 6.53; H28 1.83 -2.22 6.07; H29 1.13 -1.68 7.60; C30 -0.13 -1.35 5.89; H31 -0.63 -2.31 5.74; Rh(s) -0.11 -2.86 0.05; Rh(s) -1.48 -0.55 -0.05; Rh(s) -0.13 1.76 0.00; Rh(s) 1.26 -0.57 -0.05; H(l) 2.56 3.33 0.94; H(l) -0.11 -5.97 0.94; H(l) -2.78 3.33 0.94"}}, "notes": ["In RPBE the reactant lies above the free molecule at this structure, so barriers and rates from that state mean little there."], "doubts": ["The barrier to getting through the layer from the gas has no estimate here, and may be what limits this step."], "run_times": ["a search for a fragment's layers with the learned potential PET-MAD (137 atoms): 1,607 s on 16 vCPUs (AMD EPYC).", "anneals by molecular dynamics, and relaxations with a learned potential, and not DFT (116 atoms): 69 s on one shared H100.", "relaxations with a learned potential, and not DFT (116 atoms): 1 s on one shared H100.", "rev-vdW-DF2 relaxation of a slab in our DFT code, 4 runs (116 atoms): 57 to 90 s each on 16 vCPUs (AMD EPYC).", "rev-vdW-DF2 single point on a slab in our DFT code, with a search for lower electronic states, 4 runs (116 to 147 atoms): 74 to 1,488 s each on 16 vCPUs (AMD EPYC).", "a search for a fragment's poses with the learned potential PET-MAD (131 atoms): 1,600 s on 16 vCPUs (AMD EPYC).", "a search for a step's saddles with the learned potential PET-MAD, 2 runs (131 to 147 atoms): 827 to 2,058 s each on 16 vCPUs (AMD EPYC).", "a search for a fragment's poses among spectators with the learned potential PET-MAD (147 atoms): 482 s on 16 vCPUs (AMD EPYC).", "rev-vdW-DF2 search for a saddle and its ends in our DFT code, with the learned potential PET-MAD choosing the steps (147 atoms): 2,221 s on 16 vCPUs (AMD EPYC).", "r²SCAN+rVV10 single point on a slab in our DFT code, with a search for lower electronic states, 2 runs (116 to 147 atoms): 533 to 621 s each on 16 vCPUs (AMD EPYC).", "optB88-vdW single point on a slab in our DFT code, with a search for lower electronic states, 2 runs (116 to 147 atoms): 119 to 165 s each on 16 vCPUs (AMD EPYC).", "RPBE single point on a slab in our DFT code, with a search for lower electronic states, 2 runs (116 to 147 atoms): 121 to 148 s each on 16 vCPUs (AMD EPYC).", "rev-vdW-DF2 force constants of an adsorbate by finite differences in our DFT code, 6 runs (147 atoms): 1,309 to 1,753 s each on 16 vCPUs (AMD EPYC)."]}